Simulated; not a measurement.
{"title": "Dissociative adsorption, on bare monoclinic HfO₂(-111): TaCl₅ dissociates at its bond to Cl", "sort": "dissociative adsorption", "process": "Steps of this sort occur in chemical vapour and atomic layer deposition. These molecules and this surface are one of many combinations that were calculated for comparison, and need not be a working process.", "equation": "TaCl₅ → TaCl₄* + Cl*", "notation": "A star marks what is bound to the surface.", "surface": "bare monoclinic HfO₂(-111)", "molecules": ["TaCl₅, tantalum pentachloride"], "series": [{"series": "on several surfaces: TaCl₅ dissociates at its bond to Cl", "what_changes": "the surface", "here": "bare monoclinic HfO₂(-111)"}, {"series": "on bare monoclinic HfO₂(-111): MCl₅ dissociates at its bond to Cl", "what_changes": "the central atom M", "here": "Ta"}, {"series": "on bare monoclinic HfO₂(-111): TaL₅ dissociates at its bond to L", "what_changes": "the ligand L", "here": "Cl"}], "method": {"slab": "The slab was cut from the bulk crystal, with 3 trilayers, of which the lowest is held. Its back is bare and relaxed. The cell has r²SCAN+rVV10's own lattice constants. For this record DFT relaxed all but the 36 held atoms of the slab's 108 (Hf₃₆O₇₂), in a periodic cell of 11.87 by 12.09 Å at 114° (1.31 nm²) that is 25 Å high. Any DFT that went into making the slab beforehand, as for its lattice constants, was done in our DFT code, another plane-wave PAW code.", "dft": "Plane-wave PAW DFT in VASP 6.6.1, with a cutoff of 500 eV, the Γ point alone, Gaussian smearing of 0.01 eV and a dipole correction. Each gas is one molecule in a box, at the same cutoff. The PAW datasets are VASP's Cl_h, Hf_sv_GW, O_GW_new and Ta_sv_GW, whose projectors are applied in real space on slabs. Structures were converged on r²SCAN+rVV10's own forces, to 0.03 eV/Å unless a doubt says otherwise, by our optimiser, in which a learned potential only chooses the next point. Each energy is then a single point from a fresh start, with its total moment held at a whole number. Where a closed shell on a slab had orbitals that polarise easily, or a narrow gap, a start with opposed moments was tried too, and a triplet if that won, if the gap was narrow or, in r²SCAN+rVV10, if one atom had filled and empty levels close together. A molecule with a small gap was tried at other total moments. Other methods began from r²SCAN+rVV10's moments, and on a slab kept an open shell's total. The lowest state is given, and that search can miss a lower one. The values in HSE06-D3(BJ), rev-vdW-DF2 and RPBE are such single points on r²SCAN+rVV10's structures, and not those methods' own minima or saddles. RPBE has no dispersion term, so can put a state that dispersion binds, as it does a large adsorbed molecule, far too high. Short launches in RPBE start each run, seed its spins, and print the charges of r²SCAN+rVV10's orbitals, which they then hold still. Their energies and forces, of which VASP can warn, aren't used.", "search": "Paths were searched with the potential PET-MAD (PET-MAD-S 1.6, learned from r²SCAN without spin), with D3(BJ) added. From 16 choices of reacting atoms it relaxed 220 poses with the bonds half made, tried to climb from 33 of them to saddles, and drove the bonds from 20 other starts, and found 17 paths, repeats included. The choices were of these sorts: with the molecule's Ta brought to an O atom bonded to two Hf, and its Cl to a Hf atom bonded to six O, across the bond between those; with the molecule's Ta brought to an O atom bonded to two Hf, and its Cl to a Hf atom bonded to six O; with the molecule's Ta brought to an O atom bonded to three Hf, and its Cl to a Hf atom bonded to six O, across the bond between those; with the molecule's Ta brought to an O atom bonded to three Hf, and its Cl to a Hf atom bonded to six O; with the molecule's Ta brought to an O atom bonded to four Hf, and its Cl to a Hf atom bonded to six O; with the molecule's Ta brought to an O atom bonded to four Hf, and its Cl to a Hf atom bonded to six O, across the bond between those. A second learned potential made 151 further searches for saddles and relaxed 200 poses of the adsorbed gas. 2 of the lowest paths were then tried in DFT. The record gives one that runs downhill from the gas if there is one, and otherwise the lowest, preferring those without side reactions. Each saddle has a negative curvature in DFT, and was followed down on both sides. A lower path, or another reaction altogether, may exist. Any barrier between the gas and the path's start wasn't searched for in DFT.", "zero_point_terms": "They are harmonic, from the vibrations of 14 atoms at and around the reacting bonds, with all the others held. Each is for r²SCAN+rVV10's own states, and needn't suit a method whose value is between others. DFT's are from central differences of 0.03 Å, which soften the turning of an X–H, so that a free H₂'s or HF's reads up to about 200i cm⁻¹. "}, "known_errors": ["This sort of step missed our check against measurements. Against 2 measured activation energies of water's and methanol's sticking on Si(001), with zero-point terms added, r²SCAN+rVV10 was off by 0.45 eV on average (123% of their mean size), and too low in each. On the same structures the error was 0.27 eV (74%) in HSE06-D3(BJ), 0.33 eV (92%) in rev-vdW-DF2, 0.15 eV (40%) in RPBE. An apparent activation energy of sticking is only a rough measure of the saddle's energy from the gas. No precursor was checked. These checks, and any counts of repeated searches, are from calculations in our DFT code, another code. On our DFT code's structures for 81 cases, VASP's barriers and energies differed from that code's by a mean 0.016 eV in r²SCAN+rVV10 (1.4% of their mean size), by 0.009 eV or less in HSE06-D3(BJ) and RPBE (under 1%), and by 0.031 eV in rev-vdW-DF2 (3%). In the 38 quickest of 64 cases that were repeated whole, r²SCAN+rVV10's values differed by a median 0.013 eV (1%). But three of those searches ended with another path or site, and had values up to fourfold, or 1.5 eV, apart.", "In 97 random steps of this kind, searched with one potential, a second search with twice the tries found a path more than 0.1 eV lower, or one with no barrier, in 16, where barriers averaged 0.9 eV. Three slower ones hadn't ended, and neither search can find a mechanism that wasn't among its routes.", "In our DFT code, a finer k-mesh moved barriers and reaction energies by under 0.01 eV on average (under 1%), and by 0.17 eV at most.", "Energies are electronic ones, extrapolated to no smearing, with no zero-point, thermal or entropy terms and no spin–orbit coupling. They hold for this slab and coverage, and the slab's size wasn't varied for this case."], "reacting_bonds": {"site_and_mechanism": "with the molecule's Ta brought to an O atom bonded to two Hf, and its Cl to a Hf atom bonded to six O, across the bond between those", "bonds_to_form": ["Ta109–O107", "Cl111–Hf97"], "bonds_to_break": ["Ta109–Cl111"], "bonds_free_to_break_or_stay": ["O107–Hf97"]}, "outcome": "One saddle was found on the path.", "values": [{"quantity": "barrier", "definition": "The energy of the saddle less that of the adsorbed complex. The path itself starts 0.12 eV above the latter, and no barrier between those two was calculated.", "eV": {"r²SCAN+rVV10": 0.5, "HSE06-D3(BJ)": 0.46, "rev-vdW-DF2": 0.49, "RPBE": 0.5}, "agreement": "The slab's 3 methods with dispersion span 0.04 eV, or 8% of r²SCAN+rVV10's value.", "zero_point_term_to_add_eV": {"r²SCAN+rVV10": 0.0}}, {"quantity": "saddle's energy from the gas", "definition": "The energy of the saddle less that of the reactants apart. It's negative where the saddle lies below the gas's level.", "eV": {"r²SCAN+rVV10": -3.03, "HSE06-D3(BJ)": -3.32, "rev-vdW-DF2": -2.56, "RPBE": -0.77}, "agreement": "The slab's 3 methods with dispersion agree on the sign, and span 0.76 eV, or 25% of r²SCAN+rVV10's value. RPBE, without dispersion, has the same sign as r²SCAN+rVV10.", "zero_point_term_to_add_eV": {"r²SCAN+rVV10": 0.03}}, {"quantity": "reverse barrier", "definition": "The energy of the saddle less that of the path's end.", "eV": {"r²SCAN+rVV10": 0.7, "HSE06-D3(BJ)": 0.74, "rev-vdW-DF2": 0.58, "RPBE": 0.31}, "agreement": "The slab's 3 methods with dispersion span 0.16 eV, or 23% of r²SCAN+rVV10's value.", "zero_point_term_to_add_eV": {"r²SCAN+rVV10": -0.01}}, {"quantity": "adsorption energy", "definition": "The energy of the adsorbed complex less that of the reactants apart. It's negative where the gas binds, before it reacts. Places near the reacting sites were searched, and DFT also began from the lowest pose of a separate search over the whole face.", "eV": {"r²SCAN+rVV10": -3.53, "HSE06-D3(BJ)": -3.78, "rev-vdW-DF2": -3.05, "RPBE": -1.27}, "agreement": "The slab's 3 methods with dispersion agree on the sign, and span 0.73 eV, or 21% of r²SCAN+rVV10's value. RPBE, without dispersion, has the same sign as r²SCAN+rVV10.", "zero_point_term_to_add_eV": {"r²SCAN+rVV10": 0.03}}, {"quantity": "reaction energy", "definition": "The energy of the path's end less that of the reactants apart. It's negative where the step releases energy. The product is the minimum in which this path ends, and may not be the lowest.", "eV": {"r²SCAN+rVV10": -3.72, "HSE06-D3(BJ)": -4.06, "rev-vdW-DF2": -3.15, "RPBE": -1.07}, "agreement": "The slab's 3 methods with dispersion agree on the sign, and span 0.91 eV, or 24% of r²SCAN+rVV10's value. RPBE, without dispersion, has the same sign as r²SCAN+rVV10.", "zero_point_term_to_add_eV": {"r²SCAN+rVV10": 0.03}}, {"quantity": "reaction energy to the lowest product found", "definition": "The same equation's energy, to the lowest product of a separate search over sites and conformers, which a learned potential proposed and DFT relaxed. No path to that product was calculated. This case's series take this value. Its route or site, before it relaxed: with the molecule's Ta brought to an O atom bonded to two Hf, and its Cl to a Hf atom bonded to six O, across the bond between those. In it Hf97 is bonded to O76, O73, O94, O100, O103, O107 and Cl110; O107 is bonded to Ta109, Hf83 and Hf97; Ta109 is bonded to O107, O104, Cl111, Cl112, Cl113 and Cl114; Cl110 is bonded to Hf90 and Hf97.", "eV": {"r²SCAN+rVV10": -3.94, "HSE06-D3(BJ)": -4.21, "rev-vdW-DF2": -3.37, "RPBE": -1.16}, "agreement": "The slab's 3 methods with dispersion agree on the sign, and span 0.84 eV, or 21% of r²SCAN+rVV10's value. RPBE, without dispersion, has the same sign as r²SCAN+rVV10."}], "rate_constants": {"about": "log₁₀ of rates in s⁻¹ over one saddle at one site, by harmonic transition-state theory. Each takes its method's energies, and r²SCAN+rVV10's quantum vibrations of the atoms that the zero-point terms cover, with those under 50 cm⁻¹ raised to that. The spread is that of the methods with dispersion. It isn't the whole error, since tunnelling, other paths, anharmonic motion and the other atoms' entropy are left out. None is given where a barrier is too low for the theory, or from a molecule that the method binds by under 3kT. They haven't been checked against measurements, and aren't rates of growth or etching.", "tables": [{"of": "From the adsorbed complex over the saddle. The molecule can desorb instead, so this doesn't rank gases by how readily they react.", "rates": [{"celsius": 100, "log10_per_second": {"r²SCAN+rVV10": 5.6, "HSE06-D3(BJ)": 6.2, "rev-vdW-DF2": 5.8, "RPBE": 5.6}, "spread_in_decades": 0.6}, {"celsius": 200, "log10_per_second": {"r²SCAN+rVV10": 7.1, "HSE06-D3(BJ)": 7.5, "rev-vdW-DF2": 7.2, "RPBE": 7.1}, "spread_in_decades": 0.4}, {"celsius": 300, "log10_per_second": {"r²SCAN+rVV10": 8.0, "HSE06-D3(BJ)": 8.4, "rev-vdW-DF2": 8.1, "RPBE": 8.0}, "spread_in_decades": 0.4}, {"celsius": 400, "log10_per_second": {"r²SCAN+rVV10": 8.7, "HSE06-D3(BJ)": 9.0, "rev-vdW-DF2": 8.8, "RPBE": 8.7}, "spread_in_decades": 0.3}]}, {"of": "Backwards from the path's end over the saddle.", "rates": [{"celsius": 100, "log10_per_second": {"r²SCAN+rVV10": 3.1, "HSE06-D3(BJ)": 2.4, "rev-vdW-DF2": 4.6, "RPBE": 8.3}, "spread_in_decades": 2.2}, {"celsius": 200, "log10_per_second": {"r²SCAN+rVV10": 5.1, "HSE06-D3(BJ)": 4.5, "rev-vdW-DF2": 6.3, "RPBE": 9.2}, "spread_in_decades": 1.8}, {"celsius": 300, "log10_per_second": {"r²SCAN+rVV10": 6.4, "HSE06-D3(BJ)": 5.9, "rev-vdW-DF2": 7.4, "RPBE": 9.8}, "spread_in_decades": 1.5}, {"celsius": 400, "log10_per_second": {"r²SCAN+rVV10": 7.3, "HSE06-D3(BJ)": 6.9, "rev-vdW-DF2": 8.1, "RPBE": 10.2}, "spread_in_decades": 1.2}]}]}, "notes": ["HSE06-D3(BJ)'s exact exchange is on VASP's coarser grid (PRECFOCK = Fast). "], "states": {"about": "All of these are r²SCAN+rVV10's, unless a key names another method. An atom's number is its place in the cell, and a bonded neighbour is any atom within about 1.3 times the sum of the covalent radii, which at a saddle can be a mere contact. Energies count from the surface before the step, with any arriving gas far away. An imaginary wavenumber is from DFT's curvature along a direction that the optimiser's model gave, so its size is roughly a lower limit. A slab's gap and edges are those of the whole thin slab at its k-points, surface states and underside included, so they aren't the material's own. Where a molecule has no bound empty level, its LUMO is a state of its box. The dipole is the whole cell's, and is positive where its positive end is on top. Bader's charges are from VASP's smooth valence density, in basins that critic2 found, and in tests lay up to 0.23 e from those of our DFT code (about 6% of Si's, and 10% of H's). ", "in_order": [{"state": "the surface before the step", "is": "a minimum", "lengths_Å": {"O107–Hf97": 1.97}, "bonded_neighbours_Å": {"Hf97": "O107 1.97, O73 1.99, O94 2.11, O76 2.24, O103 2.25, O100 2.25", "O107": "Hf97 1.97, Hf83 1.97"}, "bader_charges_e": {"Hf97": 2.62, "O107": -1.21}, "gap_eV": {"r²SCAN+rVV10": 4.52, "HSE06-D3(BJ)": 5.62}, "band_edges_from_the_vacuum_eV": {"r²SCAN+rVV10": {"highest_filled": -6.86, "lowest_empty": -2.34}, "HSE06-D3(BJ)": {"highest_filled": -7.55, "lowest_empty": -1.94}}, "dipole_e_Å": -0.01}, {"state": "the arriving gas", "is": "a molecule of TaCl₅", "lengths_Å": {"Ta109–Cl111": 2.27}, "bonded_neighbours_Å": {"Ta109": "Cl112 2.27, Cl111 2.27, Cl110 2.27, Cl114 2.32, Cl113 2.32", "Cl111": "Ta109 2.27"}, "bader_charges_e": {"Ta109": 2.5, "Cl111": -0.48}, "homo_lumo_gap_eV": {"r²SCAN+rVV10": 3.79, "HSE06-D3(BJ)": 4.65}}, {"state": "the adsorbed complex", "is": "a minimum off the path, the lowest that was found with the gas whole, which may lie at another site", "energy_eV": -3.53, "lengths_Å": {"Ta109–Cl111": 2.49, "Ta109–O108": 1.89, "Cl114–Hf91": 2.68}, "bonded_neighbours_Å": {"Hf91": "O70 2.07, O103 2.09, O87 2.11, O94 2.16, O101 2.21, O79 2.25, Cl114 2.68", "O108": "Ta109 1.89, Hf84 2.13, Hf98 2.25", "Ta109": "O108 1.89, Cl113 2.31, Cl112 2.32, Cl110 2.38, Cl111 2.49, Cl114 2.50", "Cl111": "Ta109 2.49, Hf98 2.69", "Cl114": "Ta109 2.50, Hf91 2.68"}, "bader_charges_e": {"Hf91": 2.65, "O108": -1.21, "Ta109": 2.65, "Cl111": -0.61, "Cl114": -0.63, "sum over the atoms from the gas": -0.25}, "gap_eV": {"r²SCAN+rVV10": 2.86, "HSE06-D3(BJ)": 3.87}, "dipole_e_Å": -0.54, "other_bonds_since_the_reactants": "Hf91–Cl114, Hf98–Cl111 and O108–Ta109 formed"}, {"state": "the path's start", "is": "a minimum", "energy_eV": -3.41, "lengths_Å": {"Ta109–O107": 1.89, "Cl111–Hf97": 2.62, "Ta109–Cl111": 2.52, "O107–Hf97": 2.31}, "other_bonds_since_the_reactants": "Hf89–Cl110 formed"}, {"state": "the saddle", "is": "a saddle", "energy_eV": -3.03, "lengths_Å": {"Ta109–O107": 1.84, "Cl111–Hf97": 2.46, "Ta109–Cl111": 3.35, "O107–Hf97": 2.42}, "angles_deg": {"Cl111–Ta109–O107": 60, "Hf97–O107–Ta109": 137, "Ta109–Cl111–Hf97": 85, "O107–Hf97–Cl111": 73}, "bonded_neighbours_Å": {"Hf97": "O94 2.05, O73 2.12, O76 2.12, O103 2.17, O100 2.28, O107 2.42, Cl111 2.46", "O107": "Ta109 1.84, Hf83 2.16, Hf97 2.42", "Ta109": "O107 1.84, Cl113 2.27, Cl112 2.31, Cl114 2.34, Cl110 2.48", "Cl111": "Hf97 2.46"}, "bader_charges_e": {"Hf97": 2.64, "O107": -1.17, "Ta109": 2.62, "Cl111": -0.68, "sum over the atoms from the gas": -0.26}, "gap_eV": {"r²SCAN+rVV10": 2.49, "HSE06-D3(BJ)": 3.43}, "dipole_e_Å": -0.37, "other_bonds_since_the_reactants": "Hf89–Cl110 and Hf92–Cl114 formed"}, {"state": "the path's end", "is": "a minimum", "energy_eV": -3.72, "lengths_Å": {"Ta109–O107": 1.85, "Cl111–Hf97": 2.41, "Ta109–Cl111": 4.14, "O107–Hf97": 2.52}, "bonded_neighbours_Å": {"Hf97": "O94 2.06, O76 2.13, O73 2.15, O103 2.16, O100 2.28, O107 2.52, Cl111 2.41", "O107": "Ta109 1.85, Hf83 2.14, Hf97 2.52", "Ta109": "O107 1.85, O104 2.01, Cl113 2.27, Cl110 2.46, Cl114 2.46, Cl112 2.52", "Cl111": "Hf97 2.41"}, "bader_charges_e": {"Hf97": 2.63, "O107": -1.14, "Ta109": 2.67, "Cl111": -0.66, "sum over the atoms from the gas": -0.37}, "gap_eV": {"r²SCAN+rVV10": 2.76, "HSE06-D3(BJ)": 3.67}, "dipole_e_Å": -0.63, "other_bonds_since_the_reactants": "Hf89–Cl110, Hf92–Cl114, Hf98–Cl112 and O104–Ta109 formed"}]}, "structures": {"about": "Positions in Å of the reacting groups and the atoms that hold them, with the vacuum along +z. The slab is periodic in its plane, so two bonded atoms may be printed a cell apart. The minima and saddles are r²SCAN+rVV10's.", "the path's start": "O73 0.37 9.91 12.37; O76 -2.35 10.91 12.64; Hf83 2.16 9.04 13.17; Hf89 2.65 13.01 13.42; Hf92 5.14 10.57 13.63; O94 0.65 12.42 13.53; Hf97 -0.64 10.88 13.88; Hf98 5.09 7.11 13.88; O100 -1.71 8.92 14.20; O103 -1.71 12.75 14.27; O104 3.94 8.95 14.21; O107 1.32 10.11 14.84; Ta109 1.72 10.44 16.65; Cl110 2.15 12.88 16.04; Cl111 -0.74 10.97 16.50; Cl112 1.50 8.22 17.20; Cl113 1.39 11.20 18.82; Cl114 4.04 10.39 16.77", "the saddle": "O73 0.38 9.92 12.39; O76 -2.36 10.92 12.66; Hf83 2.16 9.03 13.14; Hf89 2.65 13.01 13.40; Hf92 5.15 10.58 13.64; O94 0.66 12.42 13.61; Hf97 -0.67 10.89 13.94; Hf98 5.09 7.11 13.89; O100 -1.71 8.88 14.13; O103 -1.71 12.78 14.25; O104 3.91 8.99 14.26; O107 1.40 10.06 14.88; Ta109 2.32 10.24 16.46; Cl110 2.32 12.69 16.07; Cl111 -0.98 10.81 16.38; Cl112 2.40 7.97 16.89; Cl113 1.58 10.70 18.55; Cl114 4.64 10.53 16.61", "the path's end": "O73 0.36 9.92 12.38; O76 -2.37 10.89 12.67; Hf83 2.09 9.05 13.08; Hf89 2.65 12.99 13.40; Hf92 5.19 10.66 13.62; O94 0.68 12.37 13.66; Hf97 -0.70 10.88 13.98; Hf98 5.12 7.04 13.99; O100 -1.72 8.84 14.10; O103 -1.71 12.77 14.23; O104 3.79 9.22 14.36; O107 1.38 9.82 14.95; Ta109 2.86 9.81 16.04; Cl110 2.52 12.25 16.07; Cl111 -1.15 10.78 16.34; Cl112 3.36 7.35 16.27; Cl113 2.03 9.57 18.15; Cl114 5.19 10.52 16.42"}, "run_times": ["search for the step's paths with the learned potential PET-MAD and D3(BJ) (114 atoms): 4,522 s on 16 vCPUs (Intel Xeon).", "first guesses at the step's saddles with the learned potential PET-MAD and D3(BJ) (114 atoms): 346 s on 16 vCPUs (Intel Xeon).", "searches for saddles and their ends with a learned potential, and not DFT, 3 runs (114 atoms): 24 to 469 s each on one shared H100.", "turning groups about their bonds, with no energies: 3 s on 4 vCPUs (AMD EPYC).", "relaxations with a learned potential, and not DFT, 2 runs (114 atoms): 27 to 53 s each on one shared H100.", "checks of the proposed structures with the learned potential PET-MAD and D3(BJ), 2 runs (114 atoms): 31 to 1,553 s each on 8 vCPUs (AMD EPYC, Intel Xeon).", "r²SCAN+rVV10 relaxation in VASP, with the learned potential PET-MAD choosing the steps, 8 runs (108 to 114 atoms): 538 to 859 s each on 32 vCPUs (AMD EPYC, Intel Xeon).", "r²SCAN+rVV10 single point in VASP, after a rough start in RPBE, 11 runs (108 to 114 atoms): 322 to 724 s each on 32 vCPUs (AMD EPYC, Intel Xeon).", "r²SCAN+rVV10 relaxation of a molecule in VASP, with the learned potential PET-MAD choosing the steps (6 atoms): 480 s on 8 vCPUs (AMD EPYC).", "r²SCAN+rVV10 single point of a molecule in VASP, after a rough start in RPBE (6 atoms): 684 s on 8 vCPUs (AMD EPYC).", "r²SCAN+rVV10 search for saddles and their ends in VASP, with the learned potential PET-MAD choosing the steps (114 atoms): 6,523 s on 32 vCPUs (Intel Xeon).", "search for the lowest product with the learned potential PET-MAD and D3(BJ) (114 atoms): 429 s on 16 vCPUs (AMD EPYC).", "rev-vdW-DF2 single point in VASP, after a rough start in RPBE, 5 runs (108 to 114 atoms): 398 to 997 s each on 16 vCPUs (AMD EPYC, Intel Xeon).", "RPBE single point in VASP, after a rough start in RPBE, 5 runs (108 to 114 atoms): 269 to 475 s each on 16 vCPUs (AMD EPYC).", "HSE06-D3(BJ) single point in VASP, after a rough start in RPBE, 5 runs (108 to 114 atoms): 857 to 3,559 s each on 32 vCPUs (AMD EPYC, Intel Xeon).", "rev-vdW-DF2 single point of a molecule in VASP, after a rough start in RPBE (6 atoms): 633 s on 8 vCPUs (AMD EPYC).", "RPBE single point of a molecule in VASP, after a rough start in RPBE (6 atoms): 224 s on 8 vCPUs (AMD EPYC).", "HSE06-D3(BJ) single point of a molecule in VASP, after a rough start in RPBE (6 atoms): 60 s on 8 vCPUs (Intel Xeon).", "r²SCAN+rVV10 force constants by finite differences in VASP, 4 runs (108 to 114 atoms): 4,477 to 11,977 s each on 32 vCPUs (AMD EPYC, Intel Xeon).", "r²SCAN+rVV10 force constants by finite differences in VASP (6 atoms): 2,970 s on 8 vCPUs (AMD EPYC)."]}